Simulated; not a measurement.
{"formula": "BaCaAu2Ge2", "space_group": "P-3m1", "property": "Bader charges", "method": {"name": "r²SCAN, with Bader's analysis of the density", "program": "our DFT code", "known_error": "In our tests on over 100 crystals, our DFT code's and VASP's mean charges of an element differed by 0.01 e in the median, and by about 0.3 e at most, in perchlorates, where our DFT code's match a calculation with all the electrons."}, "notes": ["A Bader charge is not an oxidation state: in a salt it's usually smaller, and in an alloy it also counts how the atoms share the space.", "Our own script averages the atoms' charges, and gives any maximum of the density on a bond between two like atoms of a non-metal or metalloid to those atoms.", "Electrons between the atoms, as in an electride, count as an atom's unless the density has a maximum there.", "The values leave out spin–orbit coupling."], "caution": "The crystal's structure or ground state is in some doubt; see the notes after the results.", "structure": {"cell": {"a": 4.596, "c": 7.939}, "sites": [["Ba", "1a", 0, 0, 0], ["Ca", "1b", 0, 0, 0.5], ["Au", "2d", "1/3", "2/3", 0.3071], ["Ge", "2d", "1/3", "2/3", 0.7041]], "relaxed_in": "r²SCAN", "starting_structure": "a calculated one from the Alexandria database"}, "values": {"mean_charges_e": {"Ba": 1.32, "Ca": 1.39, "Au": -1.01, "Ge": -0.34}, "mean_basin_volumes_Å3": {"Ba": 28.0, "Ca": 12.6, "Au": 28.4, "Ge": 23.9}}, "ground_state": {"method": "r²SCAN", "program": "our DFT code", "energy_above_hull_meV_per_atom": 49, "magnetic_order": "none"}, "notes_on_the_results": {"notes": ["The remaining notes are on the crystal's structure and ground state.", "Started from a learned potential's guess instead, DFT relaxes the crystal into another form, with space group P-3m1 and 24.86 Å³ per atom, which is 7 meV per atom lower, and which the energy above the hull doesn't count."]}, "run_times": {"this_property": ["Our DFT code, r²SCAN single point with Bader charges (6 atoms, 847 k-points): 14 s on 4 vCPUs (AMD EPYC)."]}}